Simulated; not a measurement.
{"material": "amorphous Ga₁₈S₄₉Se₃₃", "nominal_atomic_percent": {"Ga": 18.0, "S": 49.0, "Se": 33.0}, "how_its_cells_were_made": "A learned potential (a NEP) cooled 6 melts of about 100 atoms (starting temperature 1200 K) at 0.7 K/ps, under 0.3 GPa, and another, PET-MAD, annealed them. VASP, in r²SCAN+rVV10 without spin, then relaxed each glass's atoms and volume at 0 K. The melts were cooled under a load, which was chosen to bring six trial glasses near their measured densities. So fast a quench leaves more disorder than a real glass has, and the composition may really crystallise or unmix.", "cells": 6, "density": {"method": "The volume that VASP's r²SCAN+rVV10 gave after the learned potential's quench.", "known_error": "It was about 4% under the measured density in 32 chalcogenide glasses and films.", "g_per_cm3": 3.38}, "thermal_conductivity": {"method": "Calculated by the harmonic theory of Allen and Feldman, in r²SCAN+rVV10 without spin, by our plane-wave PAW DFT code. That relaxed each cell's atoms again at its volume, to 0.003 eV/Å, and found its force constants by perturbation theory, at 420 eV and Γ. They were interpolated to 4×4×4 wavevectors. The long-ranged forces of the Born charges are left out in every cell, where the filled and empty levels at that k-point, which may be a defect's, lie within 0.5 eV, and the levels there are smeared by 0.05 eV. A mode's diffusivity sums its couplings to the others by the heat flux, and we gave that sum's delta function a Gaussian's standard deviation of 0.5 to 0.52 meV, which is four spacings of the lower half of the modes. The modes have Bose–Einstein statistics, and the structure is frozen at every temperature. Anharmonicity, the long free paths of sound waves, any electrons' heat and a film's interfaces are left out.", "known_error": "It usually reads low, and it failed its check on changes. For about 35 chalcogenide glasses and films at room temperature, it gave a median of about 0.75 of the measured value, and 0.6 to 1.15 for eight in ten. Most bulk selenides read about 0.7, as did Ge₂Sb₂Te₅, the best-measured film, while one laboratory's films and two Te-rich glasses mostly read high. It followed the changes among bulk Ge–Ga–Se glasses, but among like tellurides it did worse than assuming none. Other temperatures are unchecked, and many such glasses soften or crystallise below 600 K.", "numerical_tests": "In tests on about ten chalcogenide cells, another k-point moved the value at 300 K by up to 4%, and the recommended 500 eV by about 1% at most. Leaving out the Born charges' forces lowered it by 2 to 6%. VASP's force constants, with our own sum, gave 7% more in one cell. Twice the atoms moved GeSe₂'s by −1 ± 3%.", "at_300_k_w_per_m_k": 0.16, "its_standard_error_over_the_cells": 0.004, "by_cell_at_300_k_w_per_m_k": {"1": 0.151, "2": 0.165, "3": 0.159, "4": 0.149, "5": 0.171, "6": 0.165}, "thermal_diffusivity_at_300_k_mm2_per_s": 0.113, "by_temperature_w_per_m_k": {"100 K": 0.142, "150 K": 0.152, "200 K": 0.156, "250 K": 0.159, "300 K": 0.16, "400 K": 0.162, "500 K": 0.162, "600 K": 0.163}}, "minimum_thermal_conductivity": {"method": "Cahill and Pohl's formula, for comparison, with the speeds of sound from Voigt's averages of VASP's r²SCAN+rVV10 elastic constants. For those a learned potential proposed how the ions follow a strain.", "known_error": "It reads high. For about 35 chalcogenides, the value at 300 K was a median 1.3 times the measured one, and 1.1 to 2.1 for eight in ten. Such cells' Young's moduli average about 14% under the measured ones, so the speeds are probably a little low.", "longitudinal_and_transverse_speeds_km_per_s": [2.6, 1.4], "at_300_k_w_per_m_k": 0.33, "at_high_temperature_w_per_m_k": 0.33}, "thermodynamics": {"method": "Our harmonic sums over the same r²SCAN+rVV10 modes of our DFT code, at constant volume.", "known_error": "They weren't checked against measurements. They leave out anharmonicity, expansion, the glass transition and the configurational entropy.", "heat_capacity_j_per_g_k": {"100 K": 0.27, "150 K": 0.339, "200 K": 0.379, "250 K": 0.403, "300 K": 0.418, "400 K": 0.435, "500 K": 0.443, "600 K": 0.448}, "vibrational_entropy_at_300_k_j_per_k_and_mole_of_atoms": 35.7, "zero_point_energy_mev_per_atom": 35.5}, "vibrations": {"method": "Our sums over the same harmonic r²SCAN+rVV10 modes and Allen–Feldman diffusivities of our DFT code, with the cells pooled. A participation ratio is 1 where all atoms share a mode's energy equally.", "known_error": "They weren't checked against measurements. In four cells of various glasses, VASP's wavenumbers agreed within about 5 cm⁻¹ (root mean square). So small a cell describes the lowest band poorly, and overstates a localised mode's participation ratio.", "columns": ["per cent of the modes", "their mean diffusivity in mm²/s", "per cent of the conductivity at 300 K", "their mean participation ratio at Γ"], "by_wavenumber_per_cm": {"0 to 50": [12.5, 0.32, 38.7, 0.34], "50 to 100": [20.8, 0.183, 36.7, 0.4], "100 to 150": [15.7, 0.107, 15.8, 0.34], "150 to 200": [9.1, 0.038, 3.2, 0.16], "200 to 250": [8.0, 0.019, 1.3, 0.1], "250 to 300": [8.2, 0.014, 1.0, 0.09], "300 to 350": [10.6, 0.026, 2.2, 0.11], "350 to 400": [8.8, 0.016, 1.1, 0.08], "400 to 450": [2.9, 0.004, 0.1, 0.04], "450 to 500": [2.4, 0.002, 0.0, 0.03], "500 to 550": [0.7, 0.001, 0.0, 0.02], "550 to 600": [0.1, 0.0, 0.0, 0.02]}}, "run_times": ["r²SCAN+rVV10 relaxation, perturbation theory and Allen–Feldman sums in our DFT code, 6 runs (100 atoms): 2,044 to 2,612 s each on 16 vCPUs (AMD EPYC)."]}